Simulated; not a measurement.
{"formula": "CoSbS", "space_group": "Pmn2_1", "property": "Mössbauer parameters", "of": {"nucleus": "121Sb"}, "method": {"name": "r²SCAN", "program": "dft", "known_error": "In our tests its isomer shifts missed 16 measured ones by 0.5 mm/s on average, and its quadrupole couplings missed 83 measured ones of various elements, three of them Sb's, by 10% in the median."}, "notes": ["The parameters are for atoms at rest. Velocities are for the γ ray of 37.13 keV. The coupling is eQVzz, for the ground level's tabulated quadrupole moment Q of −543 mb (Stone, IAEA, INDC(NDS)-0833, 2021).", "The isomer shift is against InSb, from the density at the nucleus by a straight line that is fitted to the measured shifts of 16 sites. In our tests that line put InSb itself at +0.47 mm/s, and not at zero. How well it ranks similar crystals hasn't been tested.", "Spin–orbit coupling is left out, which can move the gradients at and beside Sb. In our tests it moved some heavy elements' by next to nothing, and Bi's in Bi₂Se₃ by over half.", "The remaining notes are on the crystal's structure and ground state.", "A real form can lie above another if it is made at high pressure or temperature. DFT can also misrank two forms, as r²SCAN puts rutile above anatase, and hcp Co above bcc."], "caution": "The crystal's structure or ground state is in some doubt; see the notes after the results.", "values": {"sites": {"Sb": {"isomer_shift_mm_per_s": -0.53, "quadrupole_coupling_mm_per_s": -16.31, "Vzz_1e21_V_per_m2": 37.2, "asymmetry": 0.21, "Vzz_axis": "towards a neighbouring S"}}}, "structure": {"cell": {"a": 3.624, "b": 4.844, "c": 5.817}, "sites": [["Co", "2a", 0, 0.2199, 0], ["Sb", "2a", 0, 0.4638, 0.3736], ["S", "2a", 0, 0.0433, 0.6351]], "relaxed_in": "r²SCAN", "starting_structure": "a measured one from the Crystallography Open Database"}, "ground_state": {"method": "r²SCAN", "program": "dft", "energy_above_hull_meV_per_atom": 10, "magnetic_order": "none"}, "notes_on_the_results": {"notes": ["By Löwdin's projections, Sb's valence shell holds 1.69 s and 3.12 p electrons, of which the p orbital along the axis of Vzz holds 0.81 electrons, and the two across it 1.16 each on average. These counts move charge from anions to cations, so they compare only between sites with like neighbours, and to about 0.03 electron. In our tests such counts followed large changes of a gradient, but not always those of about 10%. In a few test crystals an s electron was worth about −19 mm/s of shift, and a p electron +1.", "The remaining notes are on the crystal's structure and ground state.", "The crystal lies 10 meV per atom above another structure of this formula, a measured one (COD 9004094) in space group Pbca.", "The ground state's bands, in r²SCAN, touch or overlap only slightly, and that functional can close a real gap."]}, "run_times": {"this_property": ["r²SCAN single point with electric field gradients (6 atoms, 3,840 k-points): 20 s on 16 vCPUs (AMD EPYC).", "r²SCAN single point with electric field gradients (6 atoms, 1,820 k-points): 39 s on 4 vCPUs (AMD EPYC).", "r²SCAN single point (6 atoms, 840 k-points): 31 s on 4 vCPUs (AMD EPYC).", "Together these used 10 vCPU-minutes."]}}